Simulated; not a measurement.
{"formula": "BaCa2Te3", "space_group": "P-3m1", "property": "lattice thermal conductivity", "of": {"temperature_K": 600}, "method": {"name": "the phonons' Boltzmann equation with three-phonon, four-phonon and isotope scattering, and wave-like tunnelling between branches, on forces from r²SCAN+rVV10", "program": "The DFT code, phono3py 4.13 and FourPhonon 1.3, with our own scripts for the force constants", "known_error": "In our test of r²SCAN near 300 K on 44 crystals that are bonded in three dimensions, it lay typically 13% above single crystals' measured values and 50% above polycrystals', and one in ten was off by a factor of 2."}, "notes": ["Ba and Ca are ordered here on sites with like surroundings, over which a real sample may mix them at random. The conductivity is the ordered model's. Scattering by disorder is left out, so the disordered alloy's may be several times lower, above all where it mixes unlike masses.", "The conductivity is a mean over directions, for the perfect lattice as it is at 0 K, whether or not that survives to this temperature.", "The force constants were fitted to the forces in 124 randomly displaced supercells, with Born charges found by perturbation theory with r²SCAN.", "The strongest bonds set the cubic forces' share, which says little of a loosely held atom.", "The carriers' medians are weighted by the heat that each mode carries, and that of the free path needn't be the product of the other two. These medians follow whichever modes still carry the heat, so more scattering can raise them.", "Branches are counted from the lowest at each wavevector.", "The phonons' mesh has 2,023 wavevectors, and a listed mode's share of the heat is that of all its equivalent wavevectors together. The modes nearest Γ also stand for the longer waves that the mesh misses, so their shares, and those of the lowest frequencies, depend on the mesh. The four-phonon rates are sampled at random, so the lifetime and share of a mode that is scattered mostly that way can be far off.", "Tunnelling between branches is in the conductivity, and is left out of the shares of the heat and of the medians.", "An element's sites are numbered in the order in which the structure lists them.", "Wavevectors q are in the reciprocal axes of the conventional cell.", "The values leave out spin–orbit coupling.", "The remaining notes are on the crystal's structure and ground state.", "The gap in r²SCAN+rVV10 is typically 20 to 30% too narrow, by our tests.", "With spin–orbit coupling a gap in r²SCAN+rVV10 is usually too narrow, so it needn't be nearer the real one than the gap without."], "values": {"conductivity_W_per_m_K": 2.0, "conductivity_by_axis_W_per_m_K": {"a": 2.0, "b": 2.0, "c": 2.2}, "isotopically_pure_conductivity_W_per_m_K": 2.1, "conductivity_in_100_nm_grains_W_per_m_K": 1.6, "frequency_below_which_heat_is_carried_in_100_nm_grains_cm-1": {"50%": 55, "90%": 93}, "percent_of_heat_by_the_lowest_three_branches_in_100_nm_grains": 56, "lattice_thermal_diffusivity_mm2_per_s": 1.8, "isochoric_heat_capacity_MJ_per_m3_K": 1.16, "heat_carriers": {"median_free_path_nm": 12, "median_speed_km_per_s": 1.8, "median_lifetime_ps": 6.5, "percent_of_heat_capacity_that_carries_half_the_heat": 3.6}, "frequency_below_which_heat_is_carried_cm-1": {"50%": 48, "90%": 89}, "percent_of_heat_by_frequency_cm-1": {"0 to 20": 15, "20 to 30": 13, "30 to 40": 14, "40 to 50": 11, "50 to 60": 11, "60 to 70": 11, "70 to 80": 10, "80 to 90": 6, "90 to 100": 5, "over 100": 5}, "percent_of_heat_by_branch": {"1": 25, "2": 19, "3": 19, "4": 8, "5": 10, "6": 6, "7 to 18": 13}, "modes_that_carry_the_most_heat": [{"branch": 2, "at": "q = (1/17, 0, 1/7)", "equivalent_wavevectors": 6, "frequency_cm-1": 12, "speed_km_per_s": 1.9, "lifetime_ps": 160, "percent_of_heat": 2.6}, {"branch": 1, "at": "q = (1/17, 0, 1/7)", "equivalent_wavevectors": 6, "frequency_cm-1": 12, "speed_km_per_s": 1.8, "lifetime_ps": 140, "percent_of_heat": 2.3}, {"branch": 3, "at": "q = (0, 0, 1/7)", "equivalent_wavevectors": 2, "frequency_cm-1": 15, "speed_km_per_s": 3.6, "lifetime_ps": 97, "percent_of_heat": 2.2}, {"branch": 1, "at": "q = (1/17, 1/17, 0)", "equivalent_wavevectors": 6, "frequency_cm-1": 15, "speed_km_per_s": 1.8, "lifetime_ps": 150, "percent_of_heat": 2.0}, {"branch": 3, "at": "q = (1/17, 0, 0)", "equivalent_wavevectors": 6, "frequency_cm-1": 19, "speed_km_per_s": 4.0, "lifetime_ps": 12, "percent_of_heat": 1.1}, {"branch": 1, "at": "q = (0, 1/17, 2/7)", "equivalent_wavevectors": 6, "frequency_cm-1": 18, "speed_km_per_s": 1.9, "lifetime_ps": 77, "percent_of_heat": 1.1}, {"branch": 1, "at": "q = (2/17, 1/17, 1/7)", "equivalent_wavevectors": 12, "frequency_cm-1": 24, "speed_km_per_s": 1.7, "lifetime_ps": 56, "percent_of_heat": 1.1}, {"branch": 3, "at": "q = (0, 1/17, 1/7)", "equivalent_wavevectors": 6, "frequency_cm-1": 24, "speed_km_per_s": 3.6, "lifetime_ps": 17, "percent_of_heat": 1.1}], "heat_capacity_weighted_anharmonic_linewidth_percent_of_frequency": 3.7, "that_linewidth_without_four_phonon_scattering_percent": 2.1, "cubic_forces_at_classical_thermal_displacements_percent_of_harmonic": 29, "four_phonon_percent_of_heat_carrying_phonons_scattering": 17, "tunnelling_percent_of_conductivity": 7}, "structure": {"cell": {"a": 4.638, "c": 11.419}, "sites": [["Ba", "1a", 0, 0, 0], ["Ca", "2d", "1/3", "2/3", 0.3439], ["Te", "1b", 0, 0, 0.5], ["Te", "2d", "1/3", "2/3", 0.8104]], "relaxed_in": "r²SCAN+rVV10", "starting_structure": "a calculated one from the Alexandria database"}, "ground_state": {"method": "r²SCAN+rVV10", "program": "dft", "energy_above_hull_meV_per_atom": 25, "magnetic_order": "none"}, "notes_on_the_results": {"notes": ["The conductivity would be 22% higher without four-phonon scattering, and 1% lower in the relaxation-time approximation.", "Our own correction for the longest sound waves, which phono3py's mesh samples poorly, gives 5% of the conductivity.", "The grains' walls are taken to scatter every phonon. The conductivity in grains includes 0.14 W/(m K) of tunnelling, which was calculated again with the walls' scattering added to the modes' widths.", "Tunnelling isn't calculated again for the mean values without four-phonon scattering and with one isotope of each element, but is held at 0.14 W/(m K).", "By the fitted force constants, the lowest optical mode at Γ is 64 cm⁻¹, moving the atoms mostly perpendicular to c, with 56% of its kinetic energy on Te (52% on Te1) and 37% on Ba; and the lowest mode of the waves that double the cell, at A, is 34 cm⁻¹, moving the atoms mostly perpendicular to c, with 51% of its kinetic energy on Te (51% on Te2) and 44% on Ba. Under 40 cm⁻¹ the fit can be off by tens of cm⁻¹, and can hide a weak instability. A mode can be low because its atoms are heavy, so these shares needn't show which atom is held most loosely.", "A separate calculation of its harmonic spectrum, by frozen waves, found no imaginary mode at its own wavevectors."]}, "run_times": {"this_property": ["Drawing of randomly displaced supercells: 2 s on 4 vCPUs (AMD EPYC).", "r²SCAN+rVV10 single point, 64 runs: from 5 s to 35 s (both of those: 30 atoms, 8 k-points) on 16 vCPUs, summing to 12 min.", "r²SCAN+rVV10 single point, 64 runs: from 12 s (18 atoms, 2×2×2 k-mesh) to 42 s (18 atoms, 16 k-points) on 4 vCPUs (Intel Xeon), summing to 35 min.", "r²SCAN DFPT permittivity and Born charges with their ground state (6 atoms, 72 k-points, further k-points of its own for the field's response): 84 s on 4 vCPUs (Intel Xeon).", "phono3py and FourPhonon, phonon Boltzmann transport with three-phonon scattering and randomly sampled four-phonon processes, after a fit of force constants to given forces (6 atoms, 2,023 three-phonon q-points): 3.1 min on 16 vCPUs (AMD EPYC).", "Together these used 6.6 vCPU-hours."]}}